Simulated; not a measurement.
{"material": "amorphous SiO₂/largely crystalline HfO₂ with an oxide layer of Be, at 3.6×10¹⁴ cations/cm²", "family": "thinner and thicker dipole layers between amorphous silica and largely crystalline hafnia", "design": {"dopant": "Be", "codopant": null, "share": 50, "cations": 4}, "added_cations_1e14_per_cm2": {"Be": 3.63}, "method": "Learned potentials made this structure. NEP89 quenched the two films, and PET-MAD relaxed them, and then, with every mass set to 25 u, melted the middle of the stack at 5000 K, held it at 3200 K for 4.5 ps, cooled it to 1400 K in 9 ps and then to 100 K, and relaxed it. r²SCAN at 500 eV (PAW, Γ point, dipole correction) then relaxed it for up to 12 steps, towards 0.12 eV/Å. Atoms tagged 0 stayed where the potentials put them, and those tagged 2 moved as one body. The undoped stacks' and crystalline oxides' values were calculated beforehand in the DFT code, with the same PAW files. A threshold shift is the vacuum step of a blank, which is the same stack with a layer of HfO₂, less this stack's. The blank's layer has as many cations as this one. What HSE06 adds to the blank is taken from a blank with eight. No cell was tested for whether bonds still join the silica to the hafnia.", "check_against_measurements": "At this dose the method failed its check. With La, Al and Y, mean shifts from the blank were 0.165 V off, where predicting no shift gives 0.166, though the three came out in the measured order. From the stack with no layer, which wasn't the check's zero, they were 0.05 V off. The measured values were interpolated or scaled from other doses, and the other elements and quantities are unchecked at this one. No measured shift was compared for Be.", "limits": "There is no silicon channel, gate metal or fixed charge, and the layer was put at the interface by hand. The potentials have no explicit long-range electrostatics. PET-MAD's energies favour large dipoles more than r²SCAN's do, so it probably exaggerates differences between layers. The slab's free faces can set its gap. The melt's height is fixed by an assumed volume for each oxide, which the added thickness mostly repeats.", "note": "This is one small glass. Its step scatters from glass to glass by 0.6 to 1.2 V, depending on the layer, so only the mean of many is a prediction. A state's shares are as the DFT code divides it among the atoms, and another division would give other shares.", "zero_of_the_shifts": "The blank only adds HfO₂ to HfO₂, which should shift nothing, yet its vacuum step lies 0.21 ± 0.05 V from that of the stack with no layer, for an unknown cause. So the zero of these shifts is unsure by about that much, and those from the blank were mostly more negative than the measured ones.", "threshold_shift_of_all_cells_V": {"mean": 0.007, "standard_error": 0.064, "cells": 128, "mean_from_the_stack_with_no_layer": 0.22}, "r2SCAN": {"vacuum_step_hafnia_less_silica_eV": -1.046, "slab_gap_eV": 4.458, "highest_filled_state_shares": {"Si": 0.0, "O": 0.95, "Hf": 0.04, "Be": 0.0}, "lowest_empty_state_shares": {"Si": 0.0, "O": 0.39, "Hf": 0.61, "Be": 0.0}, "threshold_shift_V": -0.275, "largest_force_left_eV_per_angstrom": 0.095, "dopants": {"Be": {"effective_coordination_number": 3.63, "oxygen_bond_angstrom": 1.635, "share_of_its_oxygens_on_Si": 0.5, "share_of_its_oxygens_on_Hf": 0.86}}, "Si_O_Si_bridges": 42, "oxygens_on_one_Si": 12, "O_O_bonds": 0}, "structure_from_the_learned_potentials": {"cell_angstrom": [10.5, 10.5, 27.0], "elements": "Si Si O O O O Si Si O Si Si Si O O Si O O O O O Si Si Si O Si Si O O Si Si O Si O O O O O Si Si O O O O O O O O O O O Si O Si O O O Si O O O Si O O O O O O O O Si Si O O O O O Hf Hf Hf O O O Hf O O O O O Hf O Hf O Hf O O O O Hf O O Hf O Hf Hf Hf O O Hf Hf O Hf O O O O O Hf O O O O O Hf Hf Hf O Hf O Hf O O O O O O Hf O O O O O Hf O Hf O O O Be Be O Be Be", "tags": "11101110100010000010101010011111000100001110011001001010010111100110010111211111121212222121212112221222111211222212111221212112221111222222112111111111", "positions_angstrom": [[4.298, 10.28, 11.963], [8.137, 1.068, 9.192], [1.652, 5.594, 9.431], [2.651, 1.291, 7.192], [4.52, 10.08, 13.538], [0.103, 9.447, 11.939], [1.707, 7.821, 14.653], [8.625, 1.405, 6.083], [5.53, 7.013, 11.733], [2.862, 2.906, 7.123], [1.826, 6.92, 8.476], [10.411, 3.842, 6.033], [1.828, 9.485, 14.392], [6.499, 3.457, 7.356], [7.624, 4.631, 7.4], [4.256, 3.054, 6.201], [7.015, 5.874, 6.576], [8.949, 10.359, 5.66], [5.682, 9.694, 11.324], [7.37, 8.236, 5.535], [0.24, 0.229, 10.947], [3.783, 0.12, 7.23], [2.692, 4.442, 9.888], [3.461, 9.398, 6.199], [6.508, 8.29, 11.477], [7.291, 8.768, 8.741], [8.755, 1.414, 7.726], [6.584, 4.298, 16.382], [8.192, 3.768, 13.304], [7.536, 3.96, 10.293], [1.036, 1.152, 12.161], [5.292, 4.518, 14.24], [2.096, 7.242, 5.33], [6.136, 8.044, 7.851], [7.091, 1.838, 5.597], [1.488, 4.544, 16.331], [9.135, 4.276, 6.946], [0.604, 6.722, 5.817], [6.324, 7.329, 6.387], [3.176, 3.6, 8.581], [3.728, 1.314, 11.757], [1.386, 7.432, 16.218], [7.444, 2.401, 9.794], [7.843, 4.937, 8.964], [9.776, 2.42, 5.451], [7.375, 8.006, 10.134], [1.695, 8.261, 9.332], [1.421, 3.504, 6.616], [3.222, 7.095, 7.652], [8.444, 3.914, 11.664], [3.409, 7.758, 6.174], [8.639, 8.682, 7.782], [5.041, 5.477, 11.492], [4.869, 7.239, 5.665], [3.159, 9.368, 11.221], [10.0, 7.893, 5.552], [8.78, 8.806, 6.133], [1.381, 0.204, 9.794], [7.026, 10.352, 8.989], [6.144, 4.507, 10.864], [2.395, 2.208, 12.166], [4.468, 4.871, 12.88], [2.196, 3.372, 11.034], [5.224, 0.85, 7.005], [3.758, 9.966, 8.691], [2.394, 2.707, 13.687], [3.85, 5.415, 10.44], [0.204, 5.249, 5.196], [0.657, 6.54, 7.434], [2.552, 9.57, 9.73], [5.748, 2.313, 6.484], [9.344, 0.664, 10.254], [4.259, 3.972, 15.383], [6.128, 2.564, 18.159], [7.914, 2.548, 21.798], [0.541, 1.645, 15.76], [7.916, 5.759, 15.752], [4.916, 4.444, 17.527], [4.851, 7.792, 17.75], [0.455, 7.349, 13.777], [3.845, 9.579, 17.419], [2.664, 6.052, 21.792], [10.43, 7.872, 17.704], [10.355, 2.551, 21.741], [6.142, 0.774, 16.347], [7.916, 6.046, 21.793], [2.657, 9.552, 21.796], [10.309, 7.803, 19.784], [9.06, 7.8, 21.371], [9.07, 9.391, 17.562], [6.473, 9.548, 20.271], [0.98, 2.523, 18.143], [9.061, 0.797, 21.373], [1.025, 6.04, 18.224], [7.586, 4.294, 19.982], [9.174, 6.338, 17.225], [8.256, 8.042, 15.268], [3.807, 0.799, 21.371], [5.059, 0.798, 19.786], [7.588, 0.795, 19.985], [2.335, 2.779, 15.697], [5.06, 7.797, 19.784], [3.807, 7.8, 21.368], [3.81, 4.3, 21.373], [7.433, 9.592, 16.435], [6.398, 9.233, 18.112], [3.432, 1.047, 15.865], [1.224, 6.052, 20.265], [3.73, 9.703, 15.266], [6.11, 6.169, 18.1], [6.474, 6.046, 20.27], [7.587, 7.799, 19.983], [5.059, 4.298, 19.788], [10.311, 0.799, 19.785], [0.978, 9.653, 18.133], [10.356, 6.052, 21.738], [9.303, 8.514, 13.563], [8.649, 0.819, 16.053], [3.62, 2.838, 17.584], [2.337, 7.803, 19.977], [2.339, 0.802, 19.98], [3.329, 7.52, 14.562], [6.473, 2.545, 20.271], [7.592, 2.506, 16.68], [1.221, 9.552, 20.266], [6.564, 3.594, 13.749], [4.61, 1.07, 17.659], [10.351, 9.552, 21.741], [1.224, 2.551, 20.268], [2.662, 2.552, 21.797], [5.41, 8.366, 15.756], [9.881, 10.335, 14.095], [8.99, 4.025, 16.223], [5.834, 6.025, 14.734], [5.098, 9.548, 21.739], [9.061, 4.296, 21.369], [5.104, 2.548, 21.745], [5.106, 6.052, 21.744], [7.909, 9.548, 21.804], [2.338, 4.301, 19.982], [3.629, 6.13, 17.312], [10.387, 4.224, 17.64], [10.31, 4.297, 19.783], [10.283, 0.841, 17.582], [8.931, 2.492, 13.939], [8.537, 5.25, 13.948], [8.947, 2.384, 18.091], [0.752, 10.28, 13.296], [4.864, 7.197, 14.832], [7.615, 8.422, 12.618], [9.658, 1.33, 14.773], [2.044, 5.961, 16.958]]}, "structure_after_r2SCAN": {"cell_angstrom": [10.5, 10.5, 27.0], "elements": "Si Si O O O O Si Si O Si Si Si O O Si O O O O O Si Si Si O Si Si O O Si Si O Si O O O O O Si Si O O O O O O O O O O O Si O Si O O O Si O O O Si O O O O O O O O Si Si O O O O O Hf Hf Hf O O O Hf O O O O O Hf O Hf O Hf O O O O Hf O O Hf O Hf Hf Hf O O Hf Hf O Hf O O O O O Hf O O O O O Hf Hf Hf O Hf O Hf O O O O O O Hf O O O O O Hf O Hf O O O Be Be O Be Be", "tags": "11101110100010000010101010011111000100001110011001001010010111100110010111211111121212222121212112221222111211222212111221212112221111222222112111111111", "positions_angstrom": [[4.298, 10.384, 11.872], [8.108, 1.094, 9.184], [1.63, 5.606, 9.426], [2.651, 1.291, 7.192], [4.58, 10.281, 13.44], [0.114, 9.545, 11.84], [1.784, 8.006, 14.433], [8.625, 1.405, 6.083], [5.531, 7.102, 11.661], [2.862, 2.906, 7.123], [1.826, 6.92, 8.476], [10.411, 3.842, 6.033], [1.874, 9.68, 14.204], [6.499, 3.457, 7.356], [7.624, 4.631, 7.4], [4.256, 3.054, 6.201], [7.015, 5.874, 6.576], [8.949, 10.359, 5.66], [5.648, 9.757, 11.206], [7.37, 8.236, 5.535], [0.257, 0.326, 10.864], [3.783, 0.12, 7.23], [2.712, 4.495, 9.855], [3.461, 9.398, 6.199], [6.501, 8.383, 11.439], [7.291, 8.768, 8.741], [8.755, 1.414, 7.726], [6.668, 4.538, 16.183], [8.205, 3.964, 13.228], [7.518, 3.979, 10.276], [1.051, 1.255, 12.072], [5.33, 4.726, 14.13], [2.096, 7.242, 5.33], [6.136, 8.044, 7.851], [7.091, 1.838, 5.597], [1.586, 4.811, 16.133], [9.135, 4.276, 6.946], [0.604, 6.722, 5.817], [6.324, 7.329, 6.387], [3.176, 3.6, 8.581], [3.725, 1.407, 11.614], [1.511, 7.687, 16.019], [7.396, 2.417, 9.787], [7.843, 4.937, 8.964], [9.776, 2.42, 5.451], [7.411, 8.03, 10.138], [1.696, 8.269, 9.327], [1.421, 3.504, 6.616], [3.222, 7.095, 7.652], [8.483, 3.987, 11.593], [3.409, 7.758, 6.174], [8.639, 8.682, 7.782], [5.04, 5.571, 11.408], [4.869, 7.239, 5.665], [3.125, 9.44, 11.219], [10.0, 7.893, 5.552], [8.78, 8.806, 6.133], [1.382, 0.243, 9.708], [7.026, 10.352, 8.989], [6.141, 4.559, 10.845], [2.425, 2.298, 12.11], [4.441, 5.006, 12.795], [2.199, 3.477, 11.015], [5.224, 0.85, 7.005], [3.758, 9.966, 8.691], [2.46, 2.787, 13.621], [3.884, 5.498, 10.314], [0.204, 5.249, 5.196], [0.657, 6.54, 7.434], [2.537, 9.59, 9.715], [5.748, 2.313, 6.484], [9.345, 0.757, 10.22], [4.32, 4.174, 15.283], [6.274, 2.812, 17.945], [8.054, 2.827, 21.587], [0.601, 1.839, 15.571], [7.978, 6.034, 15.626], [5.019, 4.671, 17.341], [4.954, 8.021, 17.559], [0.509, 7.503, 13.616], [3.949, 9.804, 17.281], [2.804, 6.332, 21.581], [10.544, 8.135, 17.503], [10.496, 2.83, 21.53], [6.238, 1.014, 16.111], [8.056, 6.326, 21.582], [2.798, 9.831, 21.584], [10.45, 8.083, 19.573], [9.201, 8.079, 21.16], [9.166, 9.625, 17.398], [6.614, 9.827, 20.06], [1.126, 2.792, 17.888], [9.202, 1.076, 21.162], [1.164, 6.322, 18.022], [7.727, 4.574, 19.77], [9.299, 6.569, 17.091], [8.335, 8.236, 15.152], [3.948, 1.078, 21.16], [5.2, 1.077, 19.575], [7.729, 1.075, 19.774], [2.39, 2.975, 15.645], [5.201, 8.076, 19.573], [3.948, 8.08, 21.157], [3.95, 4.579, 21.161], [7.532, 9.839, 16.26], [6.5, 9.525, 17.916], [3.498, 1.252, 15.755], [1.365, 6.332, 20.054], [3.755, 9.91, 15.15], [6.263, 6.441, 17.864], [6.614, 6.326, 20.059], [7.728, 8.078, 19.772], [5.2, 4.578, 19.577], [10.452, 1.078, 19.574], [1.096, 9.92, 17.916], [10.497, 6.331, 21.527], [9.347, 8.66, 13.405], [8.748, 1.032, 15.938], [3.749, 3.056, 17.465], [2.478, 8.083, 19.766], [2.479, 1.082, 19.768], [3.394, 7.711, 14.316], [6.613, 2.824, 20.06], [7.73, 2.77, 16.453], [1.362, 9.832, 20.054], [6.581, 3.793, 13.623], [4.762, 1.298, 17.468], [10.492, 9.832, 21.529], [1.365, 2.831, 20.056], [2.803, 2.831, 21.586], [5.45, 8.586, 15.57], [9.887, 10.492, 13.975], [9.082, 4.334, 16.04], [5.869, 6.242, 14.568], [5.239, 9.827, 21.527], [9.201, 4.576, 21.157], [5.245, 2.827, 21.534], [5.247, 6.331, 21.533], [8.05, 9.828, 21.592], [2.479, 4.58, 19.77], [3.743, 6.374, 17.123], [10.481, 4.528, 17.438], [10.451, 4.577, 19.571], [10.378, 1.088, 17.403], [8.898, 2.697, 13.945], [8.537, 5.478, 13.792], [9.082, 2.688, 17.876], [0.775, 10.44, 13.206], [4.913, 7.424, 14.639], [7.578, 8.61, 12.589], [9.714, 1.501, 14.652], [2.158, 6.221, 16.758]]}, "run_times": ["melt and quench of 2 cells with the learned potential PET-MAD, 64 runs (152 atoms): 2,042 to 4,110 s each on 4 vCPUs (AMD EPYC, Intel Xeon).", "r²SCAN relaxation, 128 runs (152 atoms): 95 to 919 s each on 16 vCPUs (AMD EPYC, Intel Xeon).", "HSE06 single point, 4 runs (152 atoms): 384 to 696 s each on 16 vCPUs (AMD EPYC, Intel Xeon)."]}